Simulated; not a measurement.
{"formula": "MoRu7", "space_group": "P-6m2", "property": "lattice thermal conductivity", "of": {"temperature_K": 600}, "method": {"name": "the phonons' Boltzmann equation with three-phonon, four-phonon and isotope scattering but none by electrons, and wave-like tunnelling between branches, on forces from r²SCAN", "program": "The DFT code, phono3py 4.13 and FourPhonon 1.3, with our own scripts for the force constants", "known_error": "In our test on six metals, against the lattice's part in published calculations that have the electrons' scattering, three came within 15% and three were about 2 to 4 times too high, and four carbides and nitrides that we checked for their high values were 4 to 9 times too high."}, "notes": ["The conductivity is the ordered model's. Scattering by disorder is left out, so the disordered alloy's may be several times lower, above all where it mixes unlike masses.", "The conductivity is a mean over directions, for the perfect lattice as it is at 0 K, whether or not that survives to this temperature.", "The force constants were fitted to the forces in 108 randomly displaced supercells, without the long-range forces of Born charges, which need a gap.", "In r²SCAN the crystal has no gap, or one of under 0.1 eV. Heat that electrons carry, which is most of a good metal's, is left out, and so is their scattering of phonons. In our test, InAs, InSb and black phosphorus, whose calculated gaps are under 0.1 eV, came within 13% of their measured conductivities. Cu, TiC and θ-TaN came within 15% of the lattice's part in published calculations that have that scattering, but W was 4 times as high. Al was about 2 to 3.5 times as high as published even without it. TiN, HfN, TaC and NbC, which were checked for their high values, were 4 to 9 times as high as published lattice parts.", "The strongest bonds set the cubic forces' share, which says little of a loosely held atom.", "The carriers' medians are weighted by the heat that each mode carries, and that of the free path needn't be the product of the other two. These medians follow whichever modes still carry the heat, so more scattering can raise them.", "Branches are counted from the lowest at each wavevector.", "The phonons' mesh has 1,573 wavevectors, and a listed mode's share of the heat is that of all its equivalent wavevectors together. The modes nearest Γ also stand for the longer waves that the mesh misses, so their shares, and those of the lowest frequencies, depend on the mesh. The four-phonon rates are sampled at random, so the lifetime and share of a mode that is scattered mostly that way can be far off.", "Tunnelling between branches is in the conductivity, and is left out of the shares of the heat and of the medians. Tunnelling isn't calculated again for any figure in grains, with one isotope or without four-phonon scattering.", "The grains' walls are taken to scatter every phonon.", "The heat capacity and the diffusivity too are the vibrations' alone.", "The supercells' electrons are smeared by 0.2 eV, which weakens any anomaly that comes from the Fermi surface.", "Wavevectors q are in the reciprocal axes of the conventional cell."], "caution": "Some of these results are doubtful; see the notes after them.", "structure": {"cell": {"a": 5.436, "c": 4.293}, "sites": [["Mo", "1a", 0, 0, 0], ["Ru", "1d", "1/3", "2/3", 0.5], ["Ru", "3j", 0.497, 0.503, 0], ["Ru", "3k", 0.8311, 0.1689, 0.5]], "relaxed_in": "r²SCAN", "starting_structure": "an ordered model of a disordered alloy, made by putting other elements into a structure from the Materials Project or the Crystallography Open Database and relaxing it with the learned potential PET-OMat"}, "values": {"conductivity_W_per_m_K": 14, "conductivity_by_axis_W_per_m_K": {"a": 12, "b": 12, "c": 18}, "isotopically_pure_conductivity_W_per_m_K": 17, "conductivity_in_100_nm_grains_W_per_m_K": 11, "lattice_thermal_diffusivity_mm2_per_s": 4.8, "isochoric_heat_capacity_MJ_per_m3_K": 2.96, "heat_carriers": {"median_free_path_nm": 17, "median_speed_km_per_s": 2.6, "median_lifetime_ps": 7.3, "percent_of_heat_capacity_that_carries_half_the_heat": 6.6}, "frequency_below_which_heat_is_carried_cm-1": {"50%": 148, "90%": 208}, "percent_of_heat_by_frequency_cm-1": {"0 to 50": 7, "50 to 75": 5, "75 to 100": 6, "100 to 125": 14, "125 to 150": 19, "150 to 175": 19, "175 to 200": 16, "200 to 225": 11, "over 225": 3}, "percent_of_heat_by_branch": {"1": 12, "2": 15, "3": 19, "4": 4, "5": 4, "6": 4, "7 to 24": 42}, "modes_that_carry_the_most_heat": [{"branch": 3, "at": "q = (2/11, 1/11, 1/13)", "equivalent_wavevectors": 24, "frequency_cm-1": 117, "speed_km_per_s": 5.8, "lifetime_ps": 12, "percent_of_heat": 2.0}, {"branch": 3, "at": "q = (1/11, 0, 0)", "equivalent_wavevectors": 6, "frequency_cm-1": 44, "speed_km_per_s": 6.7, "lifetime_ps": 23, "percent_of_heat": 1.9}, {"branch": 3, "at": "q = (1/11, 0, 1/13)", "equivalent_wavevectors": 12, "frequency_cm-1": 60, "speed_km_per_s": 6.7, "lifetime_ps": 12, "percent_of_heat": 1.7}, {"branch": 3, "at": "q = (2/11, 1/11, 2/13)", "equivalent_wavevectors": 24, "frequency_cm-1": 134, "speed_km_per_s": 5.3, "lifetime_ps": 12, "percent_of_heat": 1.6}, {"branch": 3, "at": "q = (3/11, 0, 1/13)", "equivalent_wavevectors": 12, "frequency_cm-1": 130, "speed_km_per_s": 5.6, "lifetime_ps": 16, "percent_of_heat": 1.2}, {"branch": 3, "at": "q = (1/11, 0, 3/13)", "equivalent_wavevectors": 12, "frequency_cm-1": 129, "speed_km_per_s": 6.0, "lifetime_ps": 13, "percent_of_heat": 1.1}, {"branch": 2, "at": "q = (1/11, 0, 1/13)", "equivalent_wavevectors": 12, "frequency_cm-1": 35, "speed_km_per_s": 4.0, "lifetime_ps": 18, "percent_of_heat": 0.9}, {"branch": 7, "at": "q = (3/11, 1/11, 2/13)", "equivalent_wavevectors": 24, "frequency_cm-1": 163, "speed_km_per_s": 4.2, "lifetime_ps": 8.8, "percent_of_heat": 0.8}], "heat_capacity_weighted_anharmonic_linewidth_percent_of_frequency": 0.51, "cubic_forces_at_classical_thermal_displacements_percent_of_harmonic": 18, "four_phonon_percent_of_heat_carrying_phonons_scattering": 27, "tunnelling_percent_of_conductivity": 2}, "ground_state": {"method": "r²SCAN", "program": "dft", "energy_above_hull_meV_per_atom": 0, "magnetic_order": "none"}, "notes_on_the_results": {"notes": ["Its phonons live so long that scattering by electrons, which is left out, may well dominate. So the conductivity may be several times too high, and fall too fast with temperature.", "The conductivity would be 51% higher without four-phonon scattering, and 3% lower in the relaxation-time approximation.", "Our own correction for the longest sound waves, which phono3py's mesh samples poorly, gives 3% of the conductivity.", "A separate calculation of its harmonic spectrum, by frozen waves, found no imaginary mode at its own wavevectors."]}, "run_times": {"this_property": ["Drawing of randomly displaced supercells: 1 s on 4 vCPUs (AMD EPYC).", "r²SCAN single point, 112 runs: from 13 s (24 atoms, 60 k-points) to 72 s (40 atoms, 80 k-points) on 16 vCPUs, summing to 52 min.", "phono3py and FourPhonon, phonon Boltzmann transport with three-phonon scattering and randomly sampled four-phonon processes, after a fit of force constants to given forces (8 atoms, 1,573 three-phonon q-points): 4.4 min on 16 vCPUs (AMD EPYC).", "Together these used 15 vCPU-hours."]}}